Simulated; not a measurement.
{"formula": "LaRh2SbP", "space_group": "P4/nmm", "property": "plasma frequency and Fermi velocity", "method": {"name": "r²SCAN", "program": "The DFT code and BoltzTraP2 26.3.1", "known_error": "In our tests on 28 metals, its plasma frequencies missed the measured ones by 13% in the median and were mostly too high, most of all in the magnets Fe and FeSn, at 1.7 and 2.6 times the measured."}, "notes": ["BoltzTraP2 interpolated the bands from 660 irreducible k-points. The sums over the Fermi surface are at 300 K, without spin–orbit coupling. The plasma frequency is Drude's, unscreened. All electrons are taken to have one mean free path λ, which isn't calculated. Correlations that make electrons heavier are left out."], "structure": {"origin_choice": 2, "cell": {"a": 4.38, "c": 10.115}, "sites": [["La", "2c", 0.25, 0.25, 0.2753], ["Rh", "2a", 0.75, 0.25, 0], ["Rh", "2c", 0.25, 0.25, 0.5921], ["Sb", "2c", 0.25, 0.25, 0.8556], ["P", "2b", 0.75, 0.25, 0.5]], "relaxed_in": "r²SCAN", "starting_structure": "a calculated one from the Open Quantum Materials Database"}, "values": {"plasma_frequency_eV": 3.21, "rms_fermi_velocity_1e5_m_per_s": 4.24, "resistivity_times_mean_free_path_1e-16_ohm_m2": 21.7, "lowest_plasma_frequency_eV": 2.02, "highest_plasma_frequency_eV": 3.67, "resistivity_times_mean_free_path_along_best_axis_1e-16_ohm_m2": 17.1, "resistivity_times_mean_free_path_along_worst_axis_1e-16_ohm_m2": 46.6}, "ground_state": {"method": "r²SCAN", "program": "dft", "energy_above_hull_meV_per_atom": 0, "magnetic_order": "none"}, "notes_on_the_results": {"notes": ["The plasma frequency is 3.67 eV in the ab plane and 2.02 along c, with a root mean square of 3.21. On their own k-mesh, these sums have 0.43 states per eV and atom at the Fermi level.", "The resistivity times λ is 17.1 × 10⁻¹⁶ Ω m² in the ab plane and 46.6 along c, with a harmonic mean of 21.7."]}, "run_times": {"this_property": ["r²SCAN single point with band energies (10 atoms, 256 k-points, bands at 50 k-points): 20 s on 4 vCPUs (AMD EPYC).", "r²SCAN single point with band energies, 6 runs (10 atoms, 256 k-points): from 9 s (bands at 126 k-points) to 23 s (bands at 660 k-points) on 16 vCPUs (AMD EPYC), summing to 1.7 min.", "BoltzTraP2, band interpolation and Boltzmann transport, 4 runs (10 atoms, 6 bands): from 3 s (50 irreducible k-points) to 6 s (660 irreducible k-points) on 4 vCPUs (AMD EPYC), summing to 17 s.", "Together these used 30 vCPU-minutes."]}}